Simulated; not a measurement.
{"formula": "BaNiHfS3", "space_group": "Cmcm", "property": "optical response and colour of a metal", "method": {"name": "r²SCAN", "program": "dft", "known_error": "In our tests on 21 metals, its reflectance near 633 nm missed the measured one by 4 percentage points in the median, but by 19 to 28 in copper, TiN and AuAl₂, and in an earlier test by 38 in VN."}, "notes": ["The spectrum is that of independent particles, without local fields or spin–orbit coupling. The free electrons' damping isn't calculated, but taken as 0.1 eV. The transitions between bands are smeared by 0.1 eV, and their lifetimes, which would smooth peaks and dips, are left out.", "A reflectance is a flat surface's at normal incidence, and the colour is that of its mirror reflection in daylight. They and ε are means over polarisations. The film is free-standing and has that mean ε, and the sunlight is AM1.5G. The sphere is far smaller than the wavelength, and a value for a range is a mean over photon energy."], "caution": "Some of these results are doubtful; see the notes after them.", "structure": {"cell": {"a": 3.769, "b": 13.537, "c": 9.584}, "sites": [["Ba", "4c", 0, 0.2587, 0.25], ["Ni", "4c", 0, 0.5319, 0.25], ["Hf", "4a", 0, 0, 0], ["S", "4c", 0, 0.9382, 0.25], ["S", "8f", 0, 0.3734, 0.5561]], "relaxed_in": "r²SCAN", "starting_structure": "a calculated one from the Alexandria database"}, "values": {"unscreened_plasma_energy_of_free_electrons_eV": null, "polarisation_of_plasmon_and_onset": "none, as they are those of the mean ε", "lowest_plasmon_eV": null, "interband_onset_eV": null, "reflectance_percent": {"450 nm": 34, "550 nm": 39, "633 nm": 38, "650 nm": 37}, "permittivity_at_633_nm": {"ε1": 12, "ε2": 11}, "interband_ε2": {"0.5 eV": 3.4, "0.75 eV": 3.4, "1 eV": 4.8, "1.25 eV": 4.7, "1.5 eV": 4.0, "2 eV": 11, "3 eV": 5.7, "5 eV": 4.9}, "colour_CIELAB": {"L*": 68, "a*": -3, "b*": 5, "C*": 6}, "sunlight_absorbed_by_an_opaque_piece_percent": 65, "daylight_through_a_10_nm_film_percent": 36, "width_of_hyperbolic_range_eV": 0.0, "absorption_of_a_small_sphere_in_water_um2_per_um3": {"400 to 700 nm": 12, "700 to 1350 nm": 2.4}, "mean_interband_ε2_from_800_to_2500_nm": 4.2}, "ground_state": {"method": "r²SCAN", "program": "dft", "energy_above_hull_meV_per_atom": 54, "magnetic_order": "none"}, "notes_on_the_results": {"notes": ["In this method it is a semimetal, whose few free carriers depend on how the Fermi level is smeared. Their plasma energy comes out about 0.4 eV (0.5 along a, 0.1 along b and 0.4 along c), which is too rough to count as a value, and the plasmon gets none either.", "Up to 8 eV, the mean ε₂ of the transitions between bands has local peaks of 13 at 2.3 eV, 7.6 at 3.8 eV and 8.0 at 6.7 eV. It is already over 1 at 0.3 eV, the lowest energy that is looked at, so no onset is given.", "At 633 nm, by axis, ε is 10 + 8.7i along a, 10 + 2.5i along b and 16 + 22i along c. Depending on the polarisation, it reflects 36% along a, 28% along b and 50% along c, a contrast of 22 points.", "Between 0.5 and 5 eV, a small sphere of it in water absorbs with its most prominent peak at 3.19 eV, where its cross-section for each volume is 30 μm² per μm³ and ε is −1.3 + 4.2i for the polarisation that absorbs most. The sphere's plasmon needs ε₁ near −3.5 and a small ε₂.", "From 2.42 eV to 3.26 eV, ε₁ is negative for one polarisation and positive for another, and that is the widest of several such stretches. But to count as hyperbolic it has to be larger in size than ε₂ in both, and no such range is 0.05 eV wide. Within that stretch it comes nearest at 3.12 eV, where ε is 6.4 + 8.0i along a, 7.5 + 2.8i along b and −2.1 + 5.6i along c.", "The remaining notes are on the crystal's structure and ground state.", "The ground state's bands, in r²SCAN, touch or overlap only slightly, and that functional can close a real gap."]}, "run_times": {"this_property": ["r²SCAN single point with independent-particle optics (12 atoms, 288 k-points, 144-point k-mesh for the optics, 174 bands, k·p interpolation between the k-points): 1.9 min on 4 vCPUs (AMD EPYC)."]}}